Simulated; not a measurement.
{"material": "AlN with Ca on 12.5% of the cation sites and Sn on 12.5% of the cation sites, stress-free", "series": ["AlN with 6 Ca on cation sites and 6 X on cation sites, in a cell of 48 formula units, stress-free: the element X changes", "AlN with 6 X on cation sites and 6 Sn on cation sites, in a cell of 48 formula units, stress-free: the element X changes", "AlN with n Ca on cation sites and n Sn on cation sites, in a cell of 48 formula units, stress-free: the number n changes"], "method": "Plane-wave PAW DFT in our DFT code, with static nuclei, in a neutral periodic cell of 48 formula units, Al36Ca6Sn6N48. Structures were searched with the learned potential PET-MAD, which also proposed the steps, and relaxed on r²SCAN+rVV10's forces at the k-point (¼, ¼, ¼). Values in r²SCAN, PBEsol and LDA are each relaxed again in that functional, on its own lattice, and HSE06's are single points on the r²SCAN+rVV10 structures. Energies, gaps and charges are taken on four k-points that include Γ, after a search for lower electronic states, which also tries spin in the main method, and in the others if the gap is narrow. A gap is between the last filled and the first empty level there, a defect's included. The smooth cutoff is centred at 570 eV, or 510 eV in HSE06. The cell's size and c/a are free, and it keeps its hexagonal or cubic shape. The cations are in one fixed quasi-random arrangement. Coordinations are Hoppe's effective ones, with their weighted bond lengths. The layered structure is the wurtzite's own cell, relaxed with each column's mean buckling held at zero, so it needn't be a minimum. Rock salt and zinc blende have a quasi-random arrangement of their own. Two cells' levels are lined up by the mean electrostatic potential at their N atoms. There is no vibrational, surface or interface energy.", "known_errors": ["The checks against measurements give mean differences, for r²SCAN+rVV10 unless another method is named. Our marks were set beforehand. A value's is in brackets, and changes between compositions or stresses have to be within 50% of their size, with 80% going the right way.", "The lattice constant a, against AlScN and GaScN films: 0.8% off on 13 values (mark 1%); the changes are 31% off; 9 of 9 go the right way. This met our marks.", "The ratio c/a, against AlScN, AlBN, GaScN and ZnMgO films: 0.9% off on 20 values (mark 1.5%); the changes are 33% off; 12 of 12 go the right way. This met our marks.", "The HSE06 gap, against AlScN, AlBN, AlYN and ZnMgO films: 12% off on 13 values (mark 10%); the changes are 39% off; 7 of 8 go the right way. This missed our marks.", "The dopant's share past which rock salt is lower than wurtzite, against where it first appears in films: 33% off on 4 values (mark 25%). This missed our marks. It's 49% against 35 to 40% in AlScN, 37% against 58% in ZnMgO, and 19% against 30% in AlCrN.", "Other dopants weren't checked, nor the effects of vacancies or strain.", "VASP's r²SCAN+rVV10 differs by 1% on 7 energies (of 339 meV per formula unit on average).", "In undoped crystals, on 33 energies (of 350 meV per formula unit on average), the differences from the RPA are 3% for r²SCAN+rVV10, 5% for r²SCAN, 9% for PBEsol, 6% for LDA and 4% for HSE06.", "A doped cell's stress-free phases are searched twice, the second time harder. So a lower form may remain.", "Another quasi-random arrangement of the dopants changed 36 energies between phases by 5% on average, and 27 meV per formula unit at most."], "energy_over_the_wurtzite_phase_meV_per_formula_unit": {"layered hexagonal (held flat)": {"r²SCAN+rVV10": 239.2, "r²SCAN": 249.8, "PBEsol": 202.7, "LDA": 199.8, "HSE06": 241.2, "methods_agree_on_the_sign": "yes"}, "rock salt": {"r²SCAN+rVV10": 343.1, "r²SCAN": 387.6, "PBEsol": 261.7, "LDA": 248.6, "HSE06": 358.8, "methods_agree_on_the_sign": "yes"}, "zinc blende": {"r²SCAN+rVV10": 39.3, "r²SCAN": 39.6, "PBEsol": 35.6, "LDA": 35.8, "HSE06": 42.4, "methods_agree_on_the_sign": "yes"}}, "lowest_of_these": {"r²SCAN+rVV10": "wurtzite", "r²SCAN": "wurtzite", "PBEsol": "wurtzite", "LDA": "wurtzite", "HSE06": "wurtzite"}, "changes": {"from": "AlN, stress-free", "the layered hexagonal (held flat) phase's energy over the wurtzite phase's, in meV per formula unit": {"r²SCAN+rVV10": 21.8, "r²SCAN": 22.4, "PBEsol": 18.0, "LDA": 18.6, "HSE06": 25.3, "methods_agree_on_the_sign": "yes"}, "the rock salt phase's energy over the wurtzite phase's, in meV per formula unit": {"r²SCAN+rVV10": 42.2, "r²SCAN": 45.4, "PBEsol": 53.0, "LDA": 54.6, "HSE06": 68.4, "methods_agree_on_the_sign": "yes"}, "the zinc blende phase's energy over the wurtzite phase's, in meV per formula unit": {"r²SCAN+rVV10": -8.6, "r²SCAN": -8.7, "PBEsol": -8.9, "LDA": -9.3, "HSE06": -9.9, "methods_agree_on_the_sign": "yes"}, "the wurtzite phase's gap, in eV": {"r²SCAN+rVV10": -3.38, "r²SCAN": -3.38, "PBEsol": -3.02, "LDA": -3.19, "HSE06": -3.31, "methods_agree_on_the_sign": "yes"}, "the wurtzite phase's last filled and first empty levels, in eV": {"HSE06": [1.45, -1.86]}}, "phases": {"wurtzite": {"search": "PET-MAD relaxed 51 starts, of which 51 kept this phase, and r²SCAN+rVV10 refined 2.", "r²SCAN+rVV10": {"a_A": 3.237, "c_A": 5.146, "c_over_a": 1.59, "mean_u": 0.384, "least_and_most_buckling_of_a_column_A": [0.25, 0.76], "volume_per_cation_site_A3": 23.35, "by_element": {"Al": {"coordination": 3.9, "bond_A": 1.903, "bader_charge_e": 2.49}, "Sn": {"coordination": 4.0, "bond_A": 2.061, "bader_charge_e": 2.0}, "Ca": {"coordination": 4.0, "bond_A": 2.257, "bader_charge_e": 1.43}, "N": {"coordination": 3.6, "bond_A": 1.929, "bader_charge_e": -2.3}}}, "r²SCAN": {"a_A": 3.242, "c_A": 5.156}, "PBEsol": {"a_A": 3.243, "c_A": 5.153}, "LDA": {"a_A": 3.217, "c_A": 5.109}, "gap_eV": {"r²SCAN+rVV10": 1.51, "r²SCAN": 1.52, "PBEsol": 1.09, "LDA": 1.23, "HSE06": 2.32}}, "layered hexagonal (held flat)": {"r²SCAN+rVV10": {"a_A": 3.418, "c_A": 4.369, "c_over_a": 1.278, "mean_u": 0.5, "least_and_most_buckling_of_a_column_A": [0.0, 0.0], "volume_per_cation_site_A3": 22.1, "by_element": {"Al": {"coordination": 4.3, "bond_A": 1.958, "bader_charge_e": 2.51}, "Sn": {"coordination": 4.7, "bond_A": 2.098, "bader_charge_e": 2.12}, "Ca": {"coordination": 4.9, "bond_A": 2.253, "bader_charge_e": 1.4}, "N": {"coordination": 4.1, "bond_A": 1.99, "bader_charge_e": -2.32}}}, "r²SCAN": {"a_A": 3.422, "c_A": 4.379}, "PBEsol": {"a_A": 3.429, "c_A": 4.366}, "LDA": {"a_A": 3.402, "c_A": 4.324}, "gap_eV": {"r²SCAN+rVV10": 1.62, "r²SCAN": 1.63, "PBEsol": 1.1, "LDA": 1.23, "HSE06": 2.47}, "last_filled_and_first_empty_levels'_shifts_from_the_wurtzite_phase_eV": {"HSE06": [0.37, 0.52]}}, "rock salt": {"search": "PET-MAD relaxed 51 starts, of which 51 kept this phase, and r²SCAN+rVV10 refined 2.", "r²SCAN+rVV10": {"a_A": 4.237, "volume_per_cation_site_A3": 19.01, "by_element": {"Al": {"coordination": 5.5, "bond_A": 2.053, "bader_charge_e": 2.52}, "Sn": {"coordination": 5.8, "bond_A": 2.159, "bader_charge_e": 2.2}, "Ca": {"coordination": 5.8, "bond_A": 2.274, "bader_charge_e": 1.39}, "N": {"coordination": 5.4, "bond_A": 2.081, "bader_charge_e": -2.34}}}, "r²SCAN": {"a_A": 4.245}, "PBEsol": {"a_A": 4.241}, "LDA": {"a_A": 4.205}, "gap_eV": {"r²SCAN+rVV10": 2.62, "r²SCAN": 2.6, "PBEsol": 2.0, "LDA": 2.1, "HSE06": 3.46}, "last_filled_and_first_empty_levels'_shifts_from_the_wurtzite_phase_eV": {"HSE06": [-0.03, 1.12]}}, "zinc blende": {"search": "PET-MAD relaxed 51 starts, of which 51 kept this phase, and r²SCAN+rVV10 refined 2.", "r²SCAN+rVV10": {"a_A": 4.538, "volume_per_cation_site_A3": 23.36, "by_element": {"Al": {"coordination": 3.9, "bond_A": 1.907, "bader_charge_e": 2.48}, "Sn": {"coordination": 4.0, "bond_A": 2.059, "bader_charge_e": 1.96}, "Ca": {"coordination": 4.0, "bond_A": 2.25, "bader_charge_e": 1.43}, "N": {"coordination": 3.6, "bond_A": 1.931, "bader_charge_e": -2.29}}}, "r²SCAN": {"a_A": 4.545}, "PBEsol": {"a_A": 4.546}, "LDA": {"a_A": 4.508}, "gap_eV": {"r²SCAN+rVV10": 1.87, "r²SCAN": 1.88, "PBEsol": 1.42, "LDA": 1.56, "HSE06": 2.69}, "last_filled_and_first_empty_levels'_shifts_from_the_wurtzite_phase_eV": {"HSE06": [-0.33, 0.04]}}}, "r²SCAN+rVV10_structure_of_the_wurtzite_phase": {"cell_A": [[9.711, 0.0, 0.0], [0.0, 11.214, 0.0], [0.0, 0.0, 10.293]], "fractional_positions": {"Al": "0.9955 0.0003 0.9956; 0.1580 0.2544 0.0030; 0.0001 0.1618 0.2490; 0.1608 0.4113 0.2507; 0.9947 0.9999 0.5010; 0.1527 0.2560 0.4993; 0.9937 0.1692 0.7462; 0.1516 0.4148 0.7509; 0.9978 0.4978 0.9952; 0.9980 0.6696 0.2580; 0.1587 0.9250 0.2601; 0.9937 0.5020 0.5094; 0.1484 0.7553 0.5051; 0.9904 0.6651 0.7438; 0.1565 0.9138 0.7425; 0.3268 0.1725 0.2606; 0.5014 0.4117 0.2553; 0.5071 0.2488 0.4956; 0.3261 0.4930 0.0092; 0.5090 0.7418 0.9965; 0.5085 0.9259 0.2625; 0.5164 0.7528 0.5055; 0.5095 0.9044 0.7444; 0.8371 0.2517 0.9907; 0.6705 0.1586 0.2589; 0.6750 0.9961 0.5035; 0.8341 0.2441 0.5061; 0.6717 0.1656 0.7375; 0.8372 0.4156 0.7489; 0.6722 0.5017 0.9971; 0.8349 0.7506 0.9911; 0.8370 0.9236 0.2557; 0.6767 0.5013 0.5108; 0.8372 0.7542 0.5073; 0.6808 0.6685 0.7481; 0.8419 0.9153 0.7476", "Sn": "0.1538 0.7510 0.9948; 0.5021 0.2565 0.0056; 0.3320 0.6691 0.2429; 0.3266 0.4946 0.5023; 0.8395 0.4098 0.2516; 0.6757 0.6728 0.2516", "Ca": "0.3379 0.9955 0.9964; 0.3351 0.9991 0.4893; 0.3245 0.1602 0.7338; 0.5057 0.4129 0.7496; 0.3350 0.6861 0.7532; 0.6705 0.9983 0.9864", "N": "0.9992 0.0022 0.1865; 0.1574 0.2516 0.1921; 0.9951 0.1652 0.4349; 0.1438 0.4191 0.4324; 0.9986 0.0074 0.6863; 0.1317 0.2641 0.6790; 0.9980 0.1672 0.9384; 0.1601 0.4191 0.9448; 0.0082 0.5083 0.1853; 0.1520 0.7585 0.1991; 0.9923 0.6612 0.4407; 0.1351 0.9056 0.4353; 0.9947 0.5021 0.6932; 0.1319 0.7568 0.6836; 0.9863 0.6547 0.9341; 0.1434 0.9166 0.9282; 0.3330 0.0026 0.2314; 0.5058 0.2476 0.2101; 0.3270 0.2046 0.4396; 0.5170 0.4211 0.4403; 0.3335 0.9593 0.7064; 0.5218 0.2338 0.6681; 0.3215 0.1906 0.9532; 0.4997 0.4356 0.9708; 0.3303 0.4851 0.2028; 0.5056 0.7629 0.1854; 0.3331 0.6792 0.4488; 0.5322 0.9022 0.4377; 0.3053 0.4929 0.6937; 0.5359 0.7488 0.6789; 0.3359 0.6572 0.9855; 0.5056 0.8821 0.9212; 0.6715 0.0004 0.2089; 0.8328 0.2382 0.1824; 0.6742 0.1644 0.4404; 0.8346 0.4124 0.4514; 0.6772 0.9982 0.6937; 0.8336 0.2517 0.6898; 0.6753 0.1920 0.9218; 0.8356 0.4170 0.9443; 0.6626 0.4962 0.1876; 0.8480 0.7578 0.1842; 0.6767 0.6621 0.4482; 0.8362 0.9145 0.4426; 0.6960 0.5119 0.6880; 0.8365 0.7528 0.6902; 0.6747 0.6613 0.9448; 0.8575 0.9023 0.9296"}}, "run_times": ["one phase's search with PET-MAD, and its r²SCAN+rVV10 relaxations in our DFT code, 6 runs (96 atoms): 99 to 384 s each on 8 vCPUs (AMD EPYC, AMD EPYC 9755, Intel Xeon, Intel Xeon 6975P-C).", "one route's r²SCAN+rVV10 relaxations and elastic bands in our DFT code, with starts and steps from PET-MAD (96 atoms): 613 s on 8 vCPUs (AMD EPYC 9755).", "r²SCAN+rVV10 single points in our DFT code, with a search for lower electronic states and Bader charges (96 atoms): 683 s on 8 vCPUs (AMD EPYC 9755).", "the phases, bands and saddle relaxed again in r²SCAN, in our DFT code, with steps from PET-MAD (96 atoms): 434 s on 8 vCPUs (AMD EPYC 9755).", "r²SCAN single points in our DFT code, with a search for lower electronic states (96 atoms): 111 s on 8 vCPUs (AMD EPYC 9755).", "the phases, bands and saddle relaxed again in PBEsol, in our DFT code, with steps from PET-MAD (96 atoms): 389 s on 8 vCPUs (AMD EPYC 9755).", "PBEsol single points in our DFT code, with a search for lower electronic states (96 atoms): 82 s on 8 vCPUs (AMD EPYC 9755).", "the phases, bands and saddle relaxed again in LDA, in our DFT code, with steps from PET-MAD (96 atoms): 440 s on 8 vCPUs (AMD EPYC 9755).", "LDA single points in our DFT code, with a search for lower electronic states (96 atoms): 102 s on 8 vCPUs (AMD EPYC 9755).", "HSE06 single points in our DFT code, with a search for lower electronic states (96 atoms): 35 s on one H100."]}